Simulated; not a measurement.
{"material": "amorphous In₁₄Ga₈Te₇₃Se₅", "family": "selector and phase-change alloys", "design": {"base": "Te", "second": "Se", "second_percent": 5, "third": "In", "third_percent": 14, "fourth": "Ga", "fourth_percent": 8}, "nominal_atomic_percent": {"Ga": 8.0, "In": 14.0, "Se": 5.0, "Te": 73.0}, "method": "One cell of this glass. A learned potential (a NEP) made a melt of about 100 atoms at 1400 K. The DFT code then cooled it on r²SCAN+rVV10's own forces, from 1200 to 300 K at 14 K/ps under 0.3 GPa, at Γ, with large-core PAW datasets, a cutoff of 300 eV, a smearing of 0.15 eV, steps of 10 fs and a loose convergence of the electrons. It then relaxed the atoms and the volume at 0 K, with its usual datasets. One cell's values scatter about the glass's. The load was chosen to bring six trial glasses near their measured densities when a learned potential cooled them. So fast a quench leaves more disorder than a real glass has, and the composition may really crystallise or unmix. The DFT code calculated the cells in r²SCAN+rVV10 at Γ, without spin. A cell counts as relaxed if no force is over 0.15 eV/Å. A learned potential proposes how the ions follow a strain or a field, and directions in which it slides are pinned. That can leave one cell's modulus a fifth too high. The moduli are Voigt's averages, an upper bound. Neighbours are counted within 0.4 Å of the sum of their covalent radii but not across four-membered rings, and their means are over the atoms. The mean bond length averages each kind of bond's median. The formation energy is from the elements' crystals, in the same build and at the same cutoff but on their own k-meshes, with no correction. The electrons' responses are plain r²SCAN's. ε∞ and the Born charges are by perturbation theory, on a shifted 2×2×2 mesh. The spectrum is the DFT code's, of independent electrons on a 2×2×2 mesh, with the empty bands raised by HSE06's shift. Tauc's line is fitted where α is 100,000 to 400,000 per cm. The index is at 1550 nm, from that spectrum alone. The index leaves out the defects' absorption, below the Tauc gap or under 0.25 eV in r²SCAN. From that cut up to the foot of the range of Tauc's fit, or to 0.2 eV above the cut if that is higher, ε₂ is capped by a curve of Tauc's form, (1 − cut/E)², which is scaled to meet the spectrum there, so that ε₂ falls to zero with no step. That shape is a choice. The cut, and the share of ε₂ that the cap keeps, are the whole glass's. A nearly gapless cell's index can be a fifth from the others'. In plain r²SCAN this cell's gap is 0.89 eV at Γ, but 0.71 eV on the spectrum's mesh, so a gap at Γ overstates its band gap.", "check_against_measurements": "None of these values has been checked against measurements.", "atoms_in_the_cell": {"Ga": 8, "In": 14, "Se": 5, "Te": 73}, "density_g_per_cm3": 5.53, "youngs_modulus_gpa": null, "mean_coordination": 2.94, "mean_bond_length_angstrom": 2.806, "formation_energy_ev_per_atom": -0.14, "static_dielectric_constant": 30.238, "refractive_index": 3.864, "tauc_gap_ev": null, "bulk_modulus_gpa": null, "shear_modulus_gpa": null, "electronic_dielectric_constant": 13.549, "hse06_gap_between_levels_at_gamma_ev": 1.206, "failures": [], "structure_relaxed_by_dft": {"cubic_cell_side_angstrom": 15.277, "positions_angstrom": {"Ga": [[1.137, 5.205, 2.583], [7.297, 2.331, 1.072], [5.756, 10.315, 1.557], [7.03, 4.156, 12.836], [2.82, 13.641, 1.648], [13.817, 2.902, 8.971], [4.449, 7.084, 2.842], [11.824, 11.87, 9.748]], "In": [[1.67, 9.538, 2.327], [12.632, 11.621, 14.038], [14.432, 13.694, 3.599], [9.759, 12.767, 3.854], [3.771, 1.85, 14.351], [0.385, 11.478, 10.853], [13.037, 9.992, 3.639], [7.366, 7.79, 11.259], [13.37, 1.545, 12.12], [4.197, 10.321, 10.843], [2.375, 2.878, 10.506], [12.777, 5.144, 3.53], [6.125, 13.382, 9.468], [10.63, 2.701, 14.037]], "Se": [[0.155, 12.882, 8.414], [4.326, 0.105, 0.936], [11.039, 6.917, 2.613], [5.556, 10.959, 3.902], [6.026, 9.612, 12.729]], "Te": [[0.984, 9.686, 13.491], [14.297, 4.018, 1.435], [15.067, 6.738, 4.331], [1.158, 15.131, 5.059], [11.894, 14.559, 4.507], [11.752, 4.09, 5.924], [2.546, 6.789, 1.064], [11.352, 13.206, 0.614], [7.343, 12.657, 11.886], [12.261, 8.886, 6.141], [3.71, 9.126, 4.54], [2.93, 2.934, 7.708], [10.719, 9.936, 11.086], [1.119, 2.598, 14.23], [7.786, 11.464, 0.492], [15.106, 8.886, 9.763], [2.829, 12.617, 11.842], [5.59, 3.922, 15.109], [4.55, 1.375, 11.631], [6.517, 7.827, 1.522], [5.811, 14.01, 13.803], [2.539, 11.51, 7.928], [11.467, 2.061, 9.943], [5.546, 3.96, 10.658], [7.934, 9.397, 4.501], [5.621, 10.712, 8.452], [8.001, 0.094, 14.899], [12.06, 8.903, 14.41], [13.332, 11.632, 7.559], [12.914, 4.208, 13.262], [1.686, 4.687, 12.539], [8.949, 9.073, 9.139], [0.829, 4.995, 6.732], [10.892, 1.532, 2.652], [7.508, 13.661, 2.207], [14.113, 5.451, 9.368], [7.13, 0.102, 7.823], [4.598, 5.088, 4.554], [11.698, 0.089, 7.958], [6.754, 1.436, 3.465], [3.365, 14.179, 9.336], [2.974, 6.736, 6.515], [7.31, 4.793, 6.741], [10.538, 6.816, 8.389], [0.16, 11.228, 4.356], [9.557, 3.735, 1.123], [2.491, 8.026, 11.451], [0.281, 14.362, 1.003], [13.348, 12.954, 11.671], [10.202, 7.306, 4.986], [2.607, 3.25, 3.517], [14.047, 7.998, 12.744], [5.317, 6.821, 9.621], [4.602, 7.49, 13.37], [0.109, 1.113, 10.229], [4.495, 0.579, 7.079], [13.891, 2.378, 6.396], [10.8, 10.76, 2.117], [9.954, 13.581, 9.126], [12.401, 0.559, 14.572], [15.059, 11.53, 0.166], [6.568, 7.43, 7.176], [9.159, 2.355, 4.632], [8.863, 4.73, 9.029], [11.888, 5.719, 11.125], [1.071, 9.082, 7.276], [8.453, 1.897, 12.466], [3.2, 13.435, 4.229], [8.674, 6.17, 13.074], [14.41, 8.195, 1.903], [0.159, 1.648, 2.848], [8.843, 11.441, 6.137], [3.378, 11.153, 0.598]]}}, "notes_on_the_results": {"why_null": "Values of tauc_gap_ev that aren't known to be sound are left out. Values of youngs_modulus_gpa, bulk_modulus_gpa and shear_modulus_gpa that aren't known to be sound are left out."}, "run_times": ["melt and quench on a learned NEP in LAMMPS, and an anneal on PET-MAD-S 1.6, of which only 4 hot melts are used here, 6 runs (100 atoms): 804 to 1,054 s each on 4 vCPUs (AMD EPYC).", "r²SCAN+rVV10 dynamics in the DFT code, for one of a quench's four stages, 16 runs (100 atoms): 197 to 373 s each on one H100.", "r²SCAN+rVV10 relaxation, 4 runs (100 atoms): 135 to 310 s each on 8 vCPUs (AMD EPYC, Intel Xeon).", "r²SCAN optical spectrum and HSE06 levels in the DFT code, 4 runs (100 atoms): 142 to 324 s each on 16 vCPUs (AMD EPYC, Intel Xeon).", "r²SCAN+rVV10 elastic constants in the DFT code, with the ions' moves proposed by the learned potential PET-MAD-S 1.6, 4 runs (100 atoms): 247 to 407 s each on 16 vCPUs (AMD EPYC, Intel Xeon).", "r²SCAN response to a field in the DFT code, 4 runs (100 atoms): 26 to 31 s each on one H100.", "r²SCAN+rVV10 force constants in the DFT code, along moves proposed by the learned potential PET-MAD-S 1.6, 4 runs (100 atoms): 217 to 320 s each on 16 vCPUs (AMD EPYC, Intel Xeon)."]}